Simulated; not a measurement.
{"formula": "AgCuZrS3", "space_group": "Cmcm", "property": "large polarons", "method": {"name": "r²SCAN, by Fröhlich's model and Feynman's solution of it, from the band masses, the Born charges and the vibrations at Γ", "program": "dft", "known_error": "In our tests on six simple semiconductors and halides, the electrons' coupling lay within 20% of the value that follows from measurements in five (listed by Devreese, arXiv:cond-mat/0004497) and was half of it in CuCl (whose measured phonon we took from memory), and holes, edges of d or f bands and compounds of Pb, Bi or Po weren't tested."}, "notes": ["Masses are in electron masses, at the polar phonons' energy from each band edge, and α is the Fröhlich coupling. The model leaves out short-range forces, which can trap a carrier whatever its α.", "Here k is in the reciprocal vectors of the cell that is given.", "The remaining notes are on the crystal's structure and ground state.", "r²SCAN puts Cu's and Ag's filled d levels too high, so such a compound's gap is typically 0.6 to 1.1 eV too narrow, and can close."], "caution": "Some of these results are doubtful; see the notes after them.", "values": {"electron_frohlich_coupling": null, "electron_polaron_binding_meV": null, "electron_polaron_mass_m_e": null, "hole_frohlich_coupling": 2.0, "hole_polaron_binding_meV": 49, "hole_polaron_mass_m_e": 1.2, "mean_longitudinal_polar_phonon_meV": 25}, "structure": {"cell": {"a": 3.667, "b": 12.4, "c": 9.84}, "sites": [["Ag", "4c", 0, 0.2382, 0.25], ["Cu", "4c", 0, 0.5346, 0.25], ["Zr", "4a", 0, 0, 0], ["S", "4c", 0, 0.9161, 0.25], ["S", "8f", 0, 0.3631, 0.5591]], "relaxed_in": "r²SCAN", "starting_structure": "a calculated one from the Open Quantum Materials Database"}, "ground_state": {"method": "r²SCAN", "program": "dft", "energy_above_hull_meV_per_atom": 31, "magnetic_order": "none"}, "notes_on_the_results": {"notes": ["ε∞ is 10.49 and ε₀ is 102, and 1/ε∞ − 1/ε₀, as a mean over directions, is 0.0828. The longitudinal polar modes that screen most lie between 10 and 40 meV. One mean stands for them only roughly.", "Electrons, at Γ: the conductivity mass is 0.57, and α uses ⟨√m⟩² = 0.61. Summed over the polar modes, α is 1.56, and with a mean phonon of 25 meV the length √(ħ/2mω) is 15.8 Å. The polaron is bound by 40.2 meV, and its mass is 0.78. By direction and band, the masses run from about 0.42 to 1.4 or more, so one mass stands for them only roughly. None of these numbers for the electrons counts as a value, since in r²SCAN another valley at the zone-boundary point k = (0, 1, 0), or a flat stretch of the band, lies within 0.05 eV of their edge, and the model leaves that out.", "Holes, at a point near k = (0, 0.67, 0): the conductivity mass is 0.67, and α uses ⟨√m⟩² = 0.91. Summed over the polar modes, α is 2.00, and with a mean phonon of 24 meV the length √(ħ/2mω) is 13.3 Å. The polaron is bound by 48.6 meV, and its mass is 1.2. With the band's anisotropy, the coupling is taken to add to the polaron's mass as α = 2.82 would in a round band. By direction and band, the masses run from about 0.28 to 5.3 or more, so one mass stands for them only roughly. At 0.34 Å⁻¹ from this edge the band is still within 0.03 eV of it, where even the heaviest fitted mass would put it 0.08 eV away. So the band is flatter along that way than the model takes it to be, or has another valley there, and these carriers' values are rough.", "With so narrow a calculated gap, ε∞ and a light band's mass can be far off, and the polarons' values with them."]}, "run_times": {"this_property": ["r²SCAN DFPT Γ-point phonons, permittivity and Born charges with their ground state (12 atoms, 160 k-points, further k-points of its own for the field's response): 3.7 min on 16 vCPUs (Intel Xeon).", "r²SCAN DFPT Γ-point phonons with their ground state (12 atoms, 648 k-points): 4.0 min on 16 vCPUs (Intel Xeon).", "r²SCAN single point with band energies, 5 runs (12 atoms, 120 k-points): from 9 s (bands at 10 k-points) to 17 s (bands at 56 k-points) on 4 vCPUs (Intel Xeon), summing to 58 s.", "r²SCAN single point with band energies (12 atoms, 120 k-points, bands at 99 k-points): 10 s on 16 vCPUs (Intel Xeon).", "Together these used 2.2 vCPU-hours."]}}